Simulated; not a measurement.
{"formula": "CaCoCuGe2", "space_group": "I-4m2", "property": "electric field gradients and quadrupole couplings", "method": {"name": "r²SCAN", "program": "dft", "known_error": "In our tests on 74 crystals, none a known magnet or with a U, 83 quadrupole couplings lay typically 10% from the measured ones, but small ones can be far off, and in four salts with nearly degenerate d orbitals Fe's Mössbauer splittings were mostly 1.6 to 3 times too large."}, "notes": ["The gradients are for atoms at rest. Vzz is the tensor's principal value of largest size. A coupling is the size of eQVzz/h, for the isotope's tabulated quadrupole moment Q (Stone, IAEA, INDC(NDS)-0833, 2021).", "The gradients are those of the magnetic state, whose order, uneven filling of the orbitals or slight distortion can give a site a gradient or an asymmetry that the structure's symmetry forbids. Where it makes a site's atoms differ, the largest is given. An NQR line leaves out the hyperfine field of that order, which would split it.", "The remaining notes are on the crystal's structure and ground state.", "r²SCAN puts the magnetic metals Cr, Fe and Co too low in energy beside many of their compounds, so one that has been made can seem unstable, most of all where that element is among its competing phases.", "r²SCAN can give a metal moments that are too large, or that the real one lacks, and can choose the wrong order."], "caution": "Some of these results are doubtful; see the notes after them.", "values": {"sites": {"Ca": {"Vzz_1e21_V_per_m2": -0.36, "asymmetry": 0.25, "isotope": "43Ca", "quadrupole_coupling_size_MHz": 0.359, "highest_NQR_line_MHz": 0.076}, "Co": {"Vzz_1e21_V_per_m2": -4.62, "asymmetry": 0.12, "isotope": "59Co", "quadrupole_coupling_size_MHz": 46.9, "highest_NQR_line_MHz": 10.0}, "Cu": {"Vzz_1e21_V_per_m2": 0.61, "asymmetry": 0.59, "Vzz_axis": "along c", "isotope": "63Cu", "quadrupole_coupling_size_MHz": 3.25, "highest_NQR_line_MHz": 1.72}, "Ge": {"Vzz_1e21_V_per_m2": 7.58, "asymmetry": 0.33, "isotope": "73Ge", "quadrupole_coupling_size_MHz": 35.9, "highest_NQR_line_MHz": 5.93}}}, "structure": {"cell": {"a": 4.063, "c": 10.227}, "sites": [["Ca", "2a", 0, 0, 0], ["Co", "2c", 0, 0.5, 0.25], ["Cu", "2d", 0, 0.5, 0.75], ["Ge", "4e", 0, 0, 0.3741]], "relaxed_in": "r²SCAN", "starting_structure": "a calculated one from the Alexandria database"}, "ground_state": {"method": "r²SCAN", "program": "dft", "energy_above_hull_meV_per_atom": 24, "magnetic_order": "antiferromagnetic"}, "notes_on_the_results": {"notes": ["By Löwdin's projections, Cu's d orbitals hold 9.69 electrons, and dxy + dx²−y² − (dxz + dyz)/2 − dz² is −0.02, with z along the axis of Vzz. These counts move charge from anions to cations, so they compare only between sites with like neighbours, and to about 0.03 electron. A positive imbalance makes Vzz more positive, but uneven p orbitals, which aren't counted, often outweigh it.", "At Ca, Co and Ge, a coarser mesh of k-points may change the gradient by up to a quarter, or by 0.04 × 10²¹ V/m² where it is small."]}, "run_times": {"this_property": ["r²SCAN single point with electric field gradients, 2 runs (10 atoms, spin-polarised): 1.9 min (1,152 k-points) and 3.9 min (2,376 k-points) on 16 vCPUs (AMD EPYC).", "r²SCAN single point (10 atoms, 576 k-points, spin-polarised): 87 s on 16 vCPUs (AMD EPYC).", "Together these used 1.9 vCPU-hours."]}}